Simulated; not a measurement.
{"formula": "PdSe2", "space_group": "R-3m", "property": "Bader charges", "method": {"name": "r²SCAN+rVV10, with Bader's analysis of the density", "program": "our DFT code", "known_error": "In our tests on over 100 crystals, our DFT code's and VASP's mean charges of an element differed by 0.01 e in the median, and by about 0.3 e at most, in perchlorates, where our DFT code's match a calculation with all the electrons."}, "notes": ["A Bader charge is not an oxidation state: in a salt it's usually smaller, and in an alloy it also counts how the atoms share the space.", "Our own script averages the atoms' charges, and gives any maximum of the density on a bond between two like atoms of a non-metal or metalloid to those atoms.", "Electrons between the atoms, as in an electride, count as an atom's unless the density has a maximum there."], "values": {"mean_charges_e": {"Pd": 0.3, "Se": -0.15}, "mean_basin_volumes_Å3": {"Pd": 15.5, "Se": 23.7}}, "structure": {"cell": {"a": 3.71, "c": 31.655}, "sites": [["Pd", "3a", 0, 0, 0], ["Pd", "3b", 0, 0, 0.5], ["Se", "6c", 0, 0, 0.1252], ["Se", "6c", 0, 0, 0.2917]], "relaxed_in": "r²SCAN+rVV10", "starting_structure": "a calculated one from the Alexandria database"}, "ground_state": {"method": "r²SCAN+rVV10", "program": "our DFT code", "energy_above_hull_meV_per_atom": 19, "magnetic_order": "none"}, "notes_on_the_results": {"notes": ["The remaining notes are on the crystal's structure and ground state.", "The crystal's relaxation began in space group C2/m with 6 atoms in the primitive cell, and ended within 0.03 Å of the higher symmetry of space group R-3m.", "The crystal lies 19 meV per atom above another structure of this formula, one built by analogy with a form of PtSe₂, in space group P-3m1.", "Another structure of this formula, a measured one (COD 1539273) in space group Pbca, lies 11 meV per atom below the crystal."]}, "run_times": {"this_property": ["Our DFT code, r²SCAN+rVV10 single point with Bader charges (6 atoms, 676 k-points): 11 s on 16 vCPUs (AMD EPYC)."]}}